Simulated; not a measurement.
{"series": "H2* + Cl* → HCl* + H* on MnP-type RhSi(011)", "what_changes": "the layer that covers the face", "about": "These values are gathered from the members' own records, and the series may have further members that aren't given here. A pair of members is compared in the methods that have both. The methods disagree on it if two put it in opposite orders, each by more than any stated margin, and it's otherwise too close to tell if one is within that margin. Signs are counted likewise. A percentage is null where the mean size is within the margin. Agreement between methods doesn't show that they're right.", "quantities": [{"quantity": "the top above the reactants, in eV", "methods_and_checks": ["Plane-wave PAW DFT. rev-vdW-DF2 made the structures and vibrations, from starts that learned potentials proposed, and r²SCAN+rVV10, optB88-vdW and RPBE are single points on those structures. optB88-vdW is close kin to rev-vdW-DF2, so their agreement shows little. RPBE has no dispersion, so it binds large fragments too weakly, to the slab and to each other. A star marks what is adsorbed. Energies are electronic, with no zero-point energy unless they say so. PET-MAD ran with D3 dispersion. A covered cell keeps its whole layer, and no barrier to getting through that is counted. Against 15 barriers of small molecules on Ru, Rh, Ir and NiAl, derived from measurements (three are those of functionals that match molecular beams, one of them RPBE), the mean absolute error was 0.41 eV (46% of the mean size) in rev-vdW-DF2, 0.50 (55%) in r²SCAN+rVV10, 0.35 (39%) in optB88-vdW and 0.16 (18%) in RPBE. On average rev-vdW-DF2 put the 7 from the gas 0.56 eV (77%) too low, the 5 splittings on the surface 0.29 eV (31%) too low and the 3 recombinations 0.28 eV (22%) too high. In rev-vdW-DF2, 29 differences between them of over 0.2 eV (0.87 on average) were 58% off, and 86% had the right sign. So rev-vdW-DF2 missed our pass mark (0.2 eV and 25%, with differences under 50% off and 85% right in sign). RPBE met it. Trends between faces are barely tested. No measured case had a halogen, a precursor or a large ligand, or was on Mo or a silicide. That check is of clean faces. Among spectators only two values were checked, water's binding among O on Ru and CO's barrier to burning among O on Rh (with 0.44 of a layer, against the measured 0.5), and the mean absolute error was 0.18 eV (20% of the mean size) in rev-vdW-DF2, 0.33 (37%) in r²SCAN+rVV10, 0.18 (21%) in optB88-vdW and 0.27 (30%) in RPBE. These are too few for a pass."], "members": [{"member": "none", "rev-vdW-DF2": 1.01, "r²SCAN+rVV10": 1.01, "optB88-vdW": 1.09, "RPBE": 1.13}, {"member": "Cl*, 14 in the cell, or 8.8 a nm²", "rev-vdW-DF2": 0.69, "r²SCAN+rVV10": 0.71, "optB88-vdW": 0.71, "RPBE": 0.63}], "agreement": {"margin": 0.05, "all methods but RPBE": {"on_each_member's_sign": {"agree": 2, "disagree": 0}, "on_each_pair's_order": {"agree": 1, "disagree": 0}}, "all methods": {"on_each_member's_sign": {"agree": 2, "disagree": 0}, "on_each_pair's_order": {"agree": 1, "disagree": 0}}, "r²SCAN+rVV10 against rev-vdW-DF2": {"on_each_member's_sign": {"agree": 2, "disagree": 0}, "on_each_pair's_order": {"agree": 1, "disagree": 0}, "mean_difference": 0.01, "mean_absolute_difference_as_percent_of_the_mean_size": 1.2, "mean_absolute_difference_in_changes_between_members_as_percent_of_their_mean_size": 6.3}, "optB88-vdW against rev-vdW-DF2": {"on_each_member's_sign": {"agree": 2, "disagree": 0}, "on_each_pair's_order": {"agree": 1, "disagree": 0}, "mean_difference": 0.05, "mean_absolute_difference_as_percent_of_the_mean_size": 5.9, "mean_absolute_difference_in_changes_between_members_as_percent_of_their_mean_size": 18.8}, "RPBE against rev-vdW-DF2": {"on_each_member's_sign": {"agree": 2, "disagree": 0}, "on_each_pair's_order": {"agree": 1, "disagree": 0}, "mean_difference": 0.03, "mean_absolute_difference_as_percent_of_the_mean_size": 10.6, "mean_absolute_difference_in_changes_between_members_as_percent_of_their_mean_size": 56.2}}}]}